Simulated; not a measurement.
{"formula": "V3Cr2Ga2", "space_group": "C2/m", "property": "magnetic ground state among collinear orders", "method": {"name": "r²SCAN", "program": "dft", "known_error": "On metals of V to Ni other than oxides and halides in our tests, it told rightly whether a magnet has a net moment or is an antiferromagnet in 82 of 96, made strong magnets' net moments 14% too large on average, and gave moments to 13 of 22 that have no magnetic order. Its competing phases and elements may have used any of our builds. Put on one zero, their energies agreed within 0.13 meV per atom in nine of ten, but about one magnetic run in fifty ended in another state."}, "notes": ["The moments are spins alone, and a site's is that within a sphere whose radius is about 0.4 of its atom's shortest bond.", "A label such as V1 counts that element's sites, in the structure's order.", "r²SCAN puts the magnetic metals Cr, Fe and Co too low in energy beside many of their compounds, so one that has been made can seem unstable, most of all where that element is among its competing phases.", "Plain r²SCAN's moments in the antiferromagnetic metals that we tested were about right where the measured ones are large, but 1 to 2 μB too high where those are about 2 μB or less. Plain r²SCAN also gives moments, small or large, to many metals that have no magnetic order."], "caution": "Some of these results are doubtful; see the notes after them.", "structure": {"cell": {"a": 9.096, "b": 3.115, "c": 6.764, "beta": 96.31}, "sites": [["V", "2a", 0, 0, 0], ["V", "4i", 0.1433, 0, 0.4282], ["Cr", "4i", 0.3018, 0, 0.8635], ["Ga", "4i", 0.4161, 0, 0.2751]], "relaxed_in": "r²SCAN", "starting_structure": "a calculated one from the Alexandria database"}, "values": {"magnetic_order": "antiferromagnetic", "kind_of_order_is_decided_in_this_method": true, "net_moment_μB_per_formula_unit": 0.0, "site_moments_μB": {"V1": [1.26, -1.26], "V2": [1.26, -1.26], "Cr": [2.09, -2.09], "Ga": [0.04, -0.04]}, "list_of_orders": [{"order": "the ground state's order (spins opposed in all of the Cr–V1 pairs at 2.48 Å, all of the V2–V2 pairs at 2.59 Å and all of the Cr–Cr pairs at 2.67 Å)", "energy_meV_per_magnetic_atom": -80}, {"order": "spins opposed in all of the Cr–V1 pairs at 2.48 Å, none of the V2–V2 pairs at 2.59 Å and all of the Cr–Cr pairs at 2.67 Å", "energy_meV_per_magnetic_atom": -60}, {"order": "spins opposed in half of the Cr–V1 pairs at 2.48 Å, all of the V2–V2 pairs at 2.59 Å and all of the Cr–Cr pairs at 2.67 Å", "energy_meV_per_magnetic_atom": -29}, {"order": "Cr opposed to V (spins opposed in all of the Cr–V1 pairs at 2.48 Å, none of the V2–V2 pairs at 2.59 Å and none of the Cr–Cr pairs at 2.67 Å) (0.9 μB on V and 1.5 μB on Cr)", "energy_meV_per_magnetic_atom": 0}]}, "ground_state": {"method": "r²SCAN", "program": "dft", "energy_above_hull_meV_per_atom": 77}, "notes_on_the_results": {"notes": ["By their coarse meshes of k-points, the list's energies can be several meV off.", "Spins are opposed in all of the Cr–V1 pairs at 2.48 Å and in all of the V2–V2 pairs at 2.59 Å. The spins form alternating (010) layers, 1.6 Å apart.", "This is the lowest state found from 44 collinear starts. The list's distances and energies, per V or Cr atom, are from rougher runs with fewer k-points, on one structure close to the final one. With the two compared states relaxed and with the full k-points, this state lies 61 meV per V or Cr atom below the state that parallel spins led to. Some spins of a parallel start turned over by themselves, so there is no relaxed parallel state to compare with."]}}